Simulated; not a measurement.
{"formula": "LaS2", "space_group": "Pnma", "property": "point defect", "of": {"defect": "As on S's site", "site": ["S", "4c", 0.3939, 0.25, 0.1432]}, "method": {"name": "r²SCAN supercell at one k-point, searched from several starting structures in PBEsol, corrected for its size, and set against HSE06's band edges", "program": "VASP 6.6.1, with our DFT code for the band edges and the permittivity, and pydefect 0.10.1 for the correction", "known_error": "Twenty-four acceptors' levels were 0.26 eV from measured ones on average, and mostly too deep; formation energies were 0.5 eV off for Schottky and Frenkel pairs, nearly all in halides, and a like calculation of neutral oxygen vacancies was 0.8 eV off."}, "notes": ["Only the nearest neighbours are listed, so longer bonds may be left out."], "caution": "Some of these results are doubtful; see the notes after them.", "structure": {"cell": {"a": 8.185, "b": 16.42, "c": 4.165}, "sites": [["La", "8d", 0.1301, 0.1116, 0.2161], ["S", "4c", 0.0995, 0.25, 0.6591], ["S", "4c", 0.3939, 0.25, 0.1432], ["S", "8d", 0.1255, 0.5672, 0.2378]], "relaxed_in": "r²SCAN", "starting_structure": "a calculated one from the Materials Project"}, "values": {"host_band_gap_eV": 1.3, "stable_charges": [1, -1], "further_charges_may_be_stable": true, "transition_levels": [{"charges": "+1/-1", "above_valence_band_eV": 0.38, "below_conduction_band_eV": 0.92}], "formation_energy_with_fermi_level_at_valence_band_top_eV": {"+1": 0.77, "-1": 1.53}, "formation_energy_with_fermi_level_in_mid_gap_eV": 0.88, "growth_for_these_energies": {"favours_the_defect": "most", "chemical_potentials_from_elements_at_0_K_eV": {"As": -0.23, "S": -0.3}, "in_equilibrium_with": ["solid La₁₀S₁₉ from the Materials Project", "solid La₄As₂S₉ (structure by analogy)"]}}, "ground_state": {"method": "r²SCAN", "program": "our DFT code", "energy_above_hull_meV_per_atom": 0, "magnetic_order": "none"}, "notes_on_the_results": {"notes": ["Charges from +3 to −1 were calculated, in a supercell of 96 atoms whose images lie 11.7 Å apart. There, at one mean-value k-point, away from Γ, VASP relaxed 16 defect structures with PBEsol, and then, with r²SCAN, the best at each charge that the defect held. A relaxation stops, often at its first step in the second functional, once it is predicted to gain under 4 meV more in the first or 8 meV in the second, and that gain is counted. One that runs out of steps may have up to 50 meV left. The size correction (after Kumagai and Oba) uses a static permittivity of 16.3 to 19.6 by axis. Of three sites it is on the one that is lowest at a charge of −1, by 0.08 and 1.98 eV in PBEsol. Its other charges were started only there, and on another site its levels may differ.", "Aligned by the mean electrostatic potential, HSE06's valence-band top lies 0.34 eV below r²SCAN's, and its conduction-band bottom 0.03 eV above r²SCAN's, whose gap is 0.93 eV with the supercell's settings. Unless it is said below, a deep level stays put while those edges move, so its depth changes by that edge's shift.", "The level (+1/−1) takes more than one electron at once, but there the charge 0 lies 0.00 eV higher with its hole self-trapped (and its self-interaction taken out), so near that a negative U isn't shown.", "At a charge of −1, it has 2 S at 2.29 Å, where S had 1 S at 2.10 Å, and one S atom has moved 0.8 Å towards the defect's site. At a charge of +1, it has 2 S at 2.24 to 2.48 Å, where S had 1 S at 2.10 Å, and lies 0.4 Å off the site.", "The following capture's numbers are only for information, and aren't settled, since one of its two states is never stable. At a charge of 0 the defect can capture an electron from the conduction-band bottom, which frees 0.92 eV. The atoms then move, by 2.5 amu^½ Å in mass-weighted distance, and give 0.35 eV to phonons, so the emission peaks at 0.58 eV. Of that relaxation, 0.12 eV is the correction for the cell's size, mostly for the ions' polarisation beyond it. The motion and its forces are only those within the cell. By the forces that set off that motion, the phonons' mean energy is 25 meV, and so the Huang–Rhys factor is 14. That makes the band 0.22 eV wide at half its height in the cold, and 0.33 eV at 300 K. The two states' parabolas cross 0.24 eV up, which is the classical barrier to capture without light. Any error in HSE06's gap passes into these energies. This capture is at the level (0/−1), 0.38 eV above the valence-band top and 0.92 eV below the conduction-band bottom. That isn't among the levels above, since the state at a charge of 0 misses being stable by 0.00 eV where it comes nearest. In that state the hole traps itself. 46% of its orbital is on one S, with 14% on another S nearby. The first S's 4 bonds to La, of 2.92 to 2.99 Å, lengthen by 0.08 Å.", "Much of the conduction-band bottom lies on La, whose 4f levels r²SCAN misplaces, so the defect's levels are less sure than usual.", "With the Fermi level at the valence-band top, the formation energy is 1.15 eV at a charge of 0. By these runs that charge is never stable.", "The remaining notes are on the crystal's structure and ground state.", "The crystal's relaxation began in space group Pna2_1 with 24 atoms in the primitive cell, and ended within 0.03 Å of the higher symmetry of space group Pnma.", "At its size, the gap in r²SCAN is typically 20 to 40% too narrow, by our tests, and can be under half the real one."]}, "run_times": {"this_property": ["Our DFT code, r²SCAN single point (24 atoms, 16 k-points): 20 s on 4 vCPUs (AMD EPYC).", "Our DFT code, HSE06 single point with band energies (24 atoms, 30 k-points, bands at 1 k-point): 3.4 min on 32 vCPUs (AMD EPYC).", "Our DFT code, r²SCAN single point with band energies (24 atoms, 32 k-points, bands at 4 k-points): 36 s on 4 vCPUs (AMD EPYC).", "Our DFT code, r²SCAN DFPT Γ-point phonons, permittivity and Born charges with their ground state (24 atoms, 40 k-points, further k-points of its own for the field's response): 2.6 min on 16 vCPUs (AMD EPYC).", "pydefect, finite-size charge corrections, 35 runs: 2 to 6 s each on 4 vCPUs (AMD EPYC), summing to 1.7 min.", "Its runs, timed or not, include those on the perfect crystal, and any on an element, but not those behind its hull of competing phases."]}}